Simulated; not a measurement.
{"material": "amorphous SiO₂/largely crystalline HfO₂ with an oxide layer of 50% B and 50% Sc", "family": "dipole layers between amorphous silica and largely crystalline hafnia", "design": {"dopant": "B", "codopant": "Sc", "share": 50}, "added_cations_1e14_per_cm2": {"B": 3.63, "Sc": 3.63}, "method": "Learned potentials made this structure. NEP89 quenched the two films, and PET-MAD relaxed them, and then, with every mass set to 25 u, melted the middle of the stack at 5000 K, held it at 3200 K for 4.5 ps, cooled it to 1400 K in 9 ps and then to 100 K, and relaxed it. r²SCAN at 500 eV (PAW, Γ point, dipole correction) then relaxed it for up to 12 steps, towards 0.12 eV/Å. Atoms tagged 0 stayed where the potentials put them, and those tagged 2 moved as one body. The undoped stacks' and crystalline oxides' values were calculated beforehand in the DFT code, with the same PAW files. A threshold shift is the vacuum step of a blank, which is the same stack with a layer of HfO₂, less this stack's.", "check_against_measurements": "This method missed its check: for six elements, differences between mean shifts were 0.32 V off, where 0.25 was allowed and predicting no change gives 0.44. That supports a large change's direction, and not its size. The other quantities are unchecked. No measured shift was compared for B. Measured with Sc alone, in other stacks: −0.05 V for a whole film of its oxide, with fixed charge taken out (Adachi et al., ECS Transactions 11(4), 157, 2007).", "limits": "There is no silicon channel, gate metal or fixed charge, and the layer was put at the interface by hand. The potentials have no explicit long-range electrostatics. PET-MAD's energies favour large dipoles more than r²SCAN's do, so it probably exaggerates differences between layers. The slab's free faces can set its gap. The melt's height is fixed by an assumed volume for each oxide, which the added thickness mostly repeats.", "note": "This is one small glass. Its step scatters from glass to glass by 0.6 to 1.2 V, depending on the layer, so only the mean of many is a prediction. A state's shares are as the DFT code divides it among the atoms, and another division would give other shares.", "zero_of_the_shifts": "The blank only adds HfO₂ to HfO₂, which should shift nothing, yet its vacuum step lies 0.26 ± 0.05 V from that of the stack with no layer, for an unknown cause. So the zero of these shifts is unsure by about that much, and those from the blank were mostly more negative than the measured ones. This layer's mean shift is negative from the blank and positive from the stack with no layer, so the calculation doesn't show which way it moves a threshold.", "threshold_shift_of_all_cells_V": {"mean": -0.208, "standard_error": 0.075, "cells": 126, "mean_from_the_stack_with_no_layer": 0.061}, "r2SCAN": {"vacuum_step_hafnia_less_silica_eV": -1.185, "slab_gap_eV": 3.611, "highest_filled_state_shares": {"O": 0.95, "Si": 0.03, "Hf": 0.0, "Sc": 0.02, "B": 0.01}, "lowest_empty_state_shares": {"O": 0.18, "Si": 0.01, "Hf": 0.02, "Sc": 0.78, "B": 0.02}, "threshold_shift_V": -0.408, "largest_force_left_eV_per_angstrom": 0.112, "dopants": {"B": {"effective_coordination_number": 2.93, "oxygen_bond_angstrom": 1.37, "share_of_its_oxygens_on_Si": 0.08, "share_of_its_oxygens_on_Hf": 0.75}, "Sc": {"effective_coordination_number": 4.02, "oxygen_bond_angstrom": 2.012, "share_of_its_oxygens_on_Si": 0.38, "share_of_its_oxygens_on_Hf": 0.5}}, "Si_O_Si_bridges": 45, "oxygens_on_one_Si": 6, "O_O_bonds": 0}, "structure_from_the_learned_potentials": {"cell_angstrom": [10.5, 10.5, 29.0], "elements": "O O O Si O O Si O O Si Si Si O O Si Si O Si O Si O Si Si Si O O Si O Si O O O Si Si O O Si O O Si O O Si O O O O O O O O O O Si O Si Si O O Si O O O O O O O O Si O O O O O O O Hf Hf Hf Hf Hf Hf O Hf O Hf O O O O Hf O Hf O O O Hf O O Hf O O O O O O Hf Hf O O O O Hf Hf O O O O O O O O O O Hf O O O O O Hf Hf Hf Hf O Hf O Hf O O O O O Hf Sc B O O O Sc O O O O B O B O O O B O Sc Sc", "tags": "10010000100000111011110111110010001010000100001011110011000110000111010121122221211111121222112222112211111121212121211121222121221122221212122111111111111111111111", "positions_angstrom": [[0.434, 9.808, 13.59], [1.394, 6.51, 7.589], [8.62, 4.161, 5.331], [0.47, 6.372, 11.108], [8.257, 10.079, 8.871], [5.277, 7.773, 5.803], [3.845, 8.242, 6.371], [9.301, 0.424, 6.77], [5.092, 8.487, 10.168], [4.896, 7.31, 9.082], [1.675, 0.043, 8.957], [8.517, 4.153, 8.459], [9.757, 8.275, 7.503], [2.667, 0.768, 7.92], [8.422, 9.977, 10.457], [7.046, 2.203, 11.298], [5.979, 1.824, 12.445], [6.628, 7.547, 6.657], [4.257, 6.042, 9.804], [3.377, 1.002, 11.247], [4.104, 1.885, 10.074], [7.416, 7.835, 12.211], [4.367, 3.67, 6.374], [4.676, 8.694, 11.72], [9.901, 9.673, 11.109], [9.928, 5.276, 11.704], [8.342, 4.975, 11.386], [0.498, 7.509, 12.352], [2.022, 5.938, 6.206], [6.277, 7.185, 8.224], [7.631, 8.61, 10.812], [3.202, 4.806, 6.24], [3.911, 0.792, 6.909], [8.727, 9.536, 7.42], [6.471, 2.618, 9.817], [3.847, 7.892, 7.975], [10.11, 8.959, 12.547], [3.892, 2.138, 5.951], [4.679, 3.568, 7.963], [0.535, 7.675, 8.309], [0.061, 2.708, 6.5], [7.916, 3.488, 11.85], [7.195, 4.681, 6.002], [7.486, 8.92, 6.589], [1.434, 8.998, 8.553], [0.747, 5.16, 5.489], [8.384, 4.166, 15.346], [3.81, 9.864, 6.128], [0.024, 7.074, 9.743], [7.941, 0.861, 11.116], [5.943, 8.299, 12.699], [2.929, 1.993, 12.412], [7.202, 4.192, 7.54], [10.064, 4.243, 6.151], [7.503, 6.217, 12.017], [3.517, 6.032, 11.262], [5.148, 2.332, 8.892], [7.341, 6.294, 5.94], [0.371, 0.977, 8.756], [5.853, 2.014, 14.091], [2.177, 0.183, 10.473], [2.702, 7.331, 5.617], [9.688, 4.899, 7.602], [8.979, 2.593, 8.576], [5.714, 4.137, 5.524], [1.922, 5.727, 11.038], [4.203, 4.909, 12.096], [8.238, 4.994, 9.783], [9.943, 1.676, 7.624], [3.541, 7.531, 11.972], [5.21, 1.019, 7.905], [4.215, 10.217, 11.902], [9.994, 0.831, 23.669], [1.258, 8.097, 15.613], [0.0, 3.198, 15.28], [1.245, 3.224, 21.653], [2.998, 4.641, 22.134], [1.245, 1.978, 23.241], [8.251, 7.223, 23.244], [9.956, 5.6, 18.393], [6.497, 4.642, 22.133], [8.219, 2.971, 19.568], [3.065, 1.788, 19.765], [8.288, 8.261, 19.538], [10.027, 4.384, 20.027], [3.112, 0.393, 18.267], [6.509, 4.398, 20.011], [8.256, 8.472, 21.661], [9.916, 1.871, 19.72], [1.247, 5.752, 21.854], [9.998, 9.887, 22.147], [1.248, 8.473, 21.66], [1.316, 2.96, 19.544], [10.039, 7.048, 19.844], [10.001, 8.52, 23.623], [2.996, 8.521, 23.617], [8.246, 1.976, 23.239], [2.995, 3.274, 23.609], [6.501, 7.124, 19.779], [6.674, 5.658, 18.425], [9.996, 3.272, 23.614], [4.746, 0.503, 21.85], [10.074, 9.602, 19.898], [8.171, 9.661, 18.093], [6.518, 9.639, 20.041], [0.939, 6.963, 17.736], [4.672, 8.111, 19.514], [1.77, 4.085, 16.005], [4.748, 5.756, 21.846], [2.853, 0.342, 16.065], [6.494, 3.273, 23.605], [2.979, 4.233, 19.976], [2.994, 9.89, 22.143], [6.439, 0.359, 18.438], [3.001, 6.079, 23.662], [9.973, 0.544, 16.216], [8.248, 0.499, 21.854], [1.291, 9.248, 17.685], [8.148, 1.663, 17.825], [5.017, 4.379, 17.897], [2.996, 0.833, 23.665], [1.277, 1.355, 18.136], [1.244, 0.501, 21.856], [4.744, 3.229, 21.65], [6.496, 9.89, 22.142], [8.314, 6.847, 17.988], [6.498, 6.079, 23.661], [0.872, 4.106, 17.86], [8.252, 3.224, 21.652], [8.249, 5.752, 21.85], [9.894, 0.431, 18.281], [4.665, 3.056, 19.513], [4.745, 1.979, 23.235], [4.749, 7.225, 23.24], [9.997, 6.077, 23.666], [9.998, 4.639, 22.138], [4.66, 1.019, 14.698], [1.248, 7.224, 23.245], [6.486, 1.861, 19.794], [6.499, 8.521, 23.614], [2.896, 9.63, 19.919], [4.747, 8.478, 21.658], [6.494, 0.832, 23.663], [1.317, 8.124, 19.618], [8.654, 2.176, 15.83], [1.172, 8.04, 16.97], [8.289, 4.356, 18.104], [3.129, 5.338, 16.79], [7.205, 1.522, 14.798], [3.569, 3.62, 13.372], [4.795, 9.544, 18.094], [2.981, 7.106, 19.652], [4.932, 6.673, 17.769], [8.679, 8.362, 13.127], [3.529, 1.328, 15.366], [4.766, 1.579, 17.951], [4.251, 5.485, 17.468], [2.916, 2.585, 15.352], [2.158, 5.048, 14.218], [5.295, 3.491, 14.287], [9.684, 4.345, 15.311], [10.419, 5.533, 15.546], [1.014, 10.219, 15.398], [1.026, 6.586, 14.256]]}, "structure_after_r2SCAN": {"cell_angstrom": [10.5, 10.5, 29.0], "elements": "O O O Si O O Si O O Si Si Si O O Si Si O Si O Si O Si Si Si O O Si O Si O O O Si Si O O Si O O Si O O Si O O O O O O O O O O Si O Si Si O O Si O O O O O O O O Si O O O O O O O Hf Hf Hf Hf Hf Hf O Hf O Hf O O O O Hf O Hf O O O Hf O O Hf O O O O O O Hf Hf O O O O Hf Hf O O O O O O O O O O Hf O O O O O Hf Hf Hf Hf O Hf O Hf O O O O O Hf Sc B O O O Sc O O O O B O B O O O B O Sc Sc", "tags": "10010000100000111011110111110010001010000100001011110011000110000111010121122221211111121222112222112211111121212121211121222121221122221212122111111111111111111111", "positions_angstrom": [[0.419, 9.784, 13.579], [1.394, 6.51, 7.589], [8.62, 4.161, 5.331], [0.477, 6.37, 11.096], [8.257, 10.079, 8.871], [5.277, 7.773, 5.803], [3.845, 8.242, 6.371], [9.301, 0.424, 6.77], [5.102, 8.496, 10.153], [4.896, 7.31, 9.082], [1.675, 0.043, 8.957], [8.517, 4.153, 8.459], [9.757, 8.275, 7.503], [2.667, 0.768, 7.92], [8.426, 9.971, 10.457], [7.039, 2.186, 11.297], [5.94, 1.79, 12.402], [6.628, 7.547, 6.657], [4.294, 6.038, 9.844], [3.378, 0.995, 11.226], [4.096, 1.887, 10.058], [7.408, 7.828, 12.204], [4.367, 3.67, 6.374], [4.674, 8.696, 11.703], [9.904, 9.65, 11.098], [9.932, 5.288, 11.786], [8.342, 4.961, 11.402], [0.495, 7.486, 12.332], [2.022, 5.938, 6.206], [6.277, 7.185, 8.224], [7.631, 8.607, 10.811], [3.202, 4.806, 6.24], [3.911, 0.792, 6.909], [8.727, 9.536, 7.42], [6.473, 2.612, 9.814], [3.847, 7.892, 7.975], [10.121, 8.923, 12.531], [3.892, 2.138, 5.951], [4.679, 3.568, 7.963], [0.535, 7.675, 8.309], [0.061, 2.708, 6.5], [7.905, 3.477, 11.855], [7.195, 4.681, 6.002], [7.486, 8.92, 6.589], [1.434, 8.998, 8.553], [0.747, 5.16, 5.489], [8.167, 3.654, 15.311], [3.81, 9.864, 6.128], [0.008, 7.048, 9.73], [7.959, 0.86, 11.12], [5.938, 8.294, 12.689], [2.92, 1.997, 12.372], [7.202, 4.192, 7.54], [10.064, 4.243, 6.151], [7.494, 6.204, 12.017], [3.514, 6.037, 11.288], [5.148, 2.332, 8.892], [7.341, 6.294, 5.94], [0.371, 0.977, 8.756], [5.732, 1.774, 14.055], [2.171, 0.18, 10.47], [2.702, 7.331, 5.617], [9.688, 4.899, 7.602], [8.979, 2.593, 8.576], [5.714, 4.137, 5.524], [1.923, 5.716, 11.01], [4.142, 4.933, 12.203], [8.29, 4.988, 9.798], [9.943, 1.676, 7.624], [3.532, 7.549, 11.944], [5.21, 1.019, 7.905], [4.22, 10.22, 11.87], [9.877, 0.356, 23.623], [0.955, 7.667, 15.504], [-0.18, 2.758, 15.301], [1.128, 2.75, 21.608], [2.881, 4.167, 22.089], [1.128, 1.504, 23.195], [8.134, 6.749, 23.198], [9.829, 5.152, 18.35], [6.38, 4.168, 22.088], [8.095, 2.527, 19.521], [2.955, 1.326, 19.704], [8.171, 7.8, 19.495], [9.898, 3.926, 19.982], [3.01, -0.051, 18.205], [6.392, 3.938, 19.957], [8.139, 7.998, 21.616], [9.785, 1.418, 19.691], [1.13, 5.277, 21.808], [9.881, 9.413, 22.101], [1.132, 7.999, 21.615], [1.199, 2.498, 19.502], [9.932, 6.592, 19.796], [9.884, 8.045, 23.578], [2.879, 8.047, 23.571], [8.129, 1.502, 23.193], [2.878, 2.799, 23.564], [6.38, 6.662, 19.742], [6.551, 5.214, 18.38], [9.878, 2.798, 23.569], [4.629, 0.029, 21.805], [9.97, 9.14, 19.844], [8.047, 9.213, 18.066], [6.389, 9.168, 19.998], [0.792, 6.527, 17.648], [4.549, 7.656, 19.469], [1.58, 3.744, 15.967], [4.631, 5.281, 21.8], [2.766, 0.044, 16.006], [6.377, 2.798, 23.559], [2.865, 3.765, 19.934], [2.878, 9.415, 22.098], [6.32, -0.089, 18.406], [2.884, 5.604, 23.617], [9.828, 0.081, 16.206], [8.132, 0.025, 21.809], [1.237, 8.798, 17.572], [8.014, 1.218, 17.788], [4.883, 3.935, 17.858], [2.879, 0.359, 23.62], [1.147, 0.887, 18.109], [1.127, 0.027, 21.81], [4.627, 2.755, 21.605], [6.379, 9.416, 22.097], [8.187, 6.407, 17.954], [6.381, 5.605, 23.616], [0.771, 3.677, 17.841], [8.135, 2.749, 21.607], [8.132, 5.278, 21.805], [9.761, -0.009, 18.265], [4.551, 2.598, 19.467], [4.628, 1.504, 23.189], [4.632, 6.751, 23.195], [9.88, 5.603, 23.621], [9.881, 4.164, 22.093], [4.497, 0.778, 14.568], [1.131, 6.75, 23.2], [6.369, 1.395, 19.767], [6.382, 8.047, 23.569], [2.782, 9.164, 19.864], [4.63, 8.003, 21.613], [6.377, 0.358, 23.618], [1.214, 7.668, 19.56], [8.496, 1.67, 15.779], [1.005, 7.599, 16.872], [8.172, 3.912, 18.054], [3.013, 4.91, 16.73], [7.029, 1.1, 14.719], [3.518, 3.557, 13.412], [4.678, 9.096, 18.049], [2.859, 6.638, 19.619], [4.802, 6.23, 17.738], [8.689, 8.316, 13.12], [3.392, 1.057, 15.284], [4.664, 1.138, 17.904], [4.128, 5.044, 17.423], [2.758, 2.297, 15.305], [1.879, 4.789, 14.201], [5.205, 3.246, 14.373], [9.46, 3.864, 15.339], [10.135, 5.084, 15.602], [0.93, 9.841, 15.436], [0.568, 6.161, 14.182]]}, "run_times": ["melt and quench of 2 cells with the learned potential PET-MAD, 64 runs (164 atoms): 2,344 to 6,112 s each on 4 vCPUs (AMD EPYC, Intel Xeon).", "r²SCAN relaxation, 128 runs (164 atoms): 100 to 1,274 s each on 16 vCPUs (AMD EPYC, Intel Xeon).", "HSE06 single point, 4 runs (164 atoms): 484 to 896 s each on 16 vCPUs (AMD EPYC, Intel Xeon)."]}